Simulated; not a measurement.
{"defect": "a vacancy of O", "place": "5.3 Å into the amorphous SiO₂ from interface 1, Si(111) under SiO₂", "stack": "SiO₂ on Si(111)", "series": ["the O vacancy in a stack of SiO₂ on Si(111), by its depth at interface 1, Si(111) under SiO₂"], "model": "The clean cell has 273 atoms and is 11.5 × 13.3 Å in the plane. It repeats 18 Å of Si and 12 Å of amorphous SiO₂, with no vacuum. In the plane the Si has r²SCAN's lattice constant (a = 5.444 Å). The film is one small, fully bonded network of about 2.3 g/cm³, which stands in for the glass. The channel's atoms with one, two and three bonds to O number 10, 1 and 0 at interface 1, and 10, 0 and 0 at interface 2. The cell is one of 48 networks that were annealed by switching bonds under a model of springs, with six H atoms on chosen sorts of site. The learned potential PET-MAD relaxed the lowest, and r²SCAN chose among eight for a low energy, a clean gap, a small field in the channel and a usual density. The cell was aged until 47 anneals and pushes with PET-MAD proposed nothing that r²SCAN put 0.01 eV lower. r²SCAN then relaxed its atoms and its period. A real interface has many local structures, and this is only one.", "method": "Plane-wave PAW DFT in our DFT code, with waves that fade out about a cutoff of 510 eV and end at 561, the one k-point (¼, ¼, ¼) and 0.01 eV of Gaussian smearing. The meta-GGA r²SCAN and the screened hybrid HSE06 each relaxed all the atoms, at a fixed lattice. The learned potential PET-MAD, which knows no charge, relaxed 48 starts near this site and proposed 13 forms. Rough neutral single points, and then the relaxed states' orbitals, suggested which charges could be stable with the Fermi level between about -1.6 and 2.7 eV on HSE06's scale below. No charge past ±4 was tried, nor past ±2 in a cell that differs from the clean one only by an O atom or an added H. r²SCAN relaxed the likeliest forms, and some that were built by rule, with the charge +2 or 0. In each charge that it held, it also relaxed any new form among the lowest two that another learned potential found from those forms and 32 or more distortions. That search had two rounds, whose starts and forms are counted together, repeats included. The second had more and other distortions, and handed up to twice as many forms to r²SCAN. HSE06 relaxed the lowest of them and further starts, with the charge 0. Each charge's lowest state was then solved again, in every functional, with a free spin and a search for lower electronic states. A charge counts only if it stays at the defect. Its periodic images are removed by this study's own solution of Komsa and Pasquarello's model, with a Gaussian charge and a fitted dipole between layers of calculated permittivity, lined up at the far atoms. As a check, HSE06 relaxed each state again in a cell of twice the area, without that search. A layer's band edges are calculated apart, in the same functional on a k-mesh, and lined up by the potential at its inner atoms. They are the bulk material's, and lack a thin layer's confinement, though a monolayer's are those of the lone sheet. A crystal's have r²SCAN's shift from spin–orbit coupling, which nothing else has, and a glass's lie in the tails of its bands. No energy has vibrations or temperature.", "known_errors": "Against 10 measured levels of dangling bonds at Si and SiC under SiO₂, HSE06 was 0.58 eV off on average (28% of the gap). That failed our check, as it did no better between like cases than predicting no change. On Si its +1/0 levels were on average 0.31 eV too low (28%), and its 0/−1 levels 0.13 eV too high (12%). On SiC those of a C adatom over a second-layer C, which may not be the measured centre, were 2.01 eV too high (62%). Against 46 measured levels of main-group defects in bulk crystals, placed in the middle of such stacks' channels, HSE06 gave a value for 43, and was 0.13 eV off on average (7% of the gap). That missed our marks, but beat predicting no change between like cases. Against 24 measured levels of transition metals placed likewise, HSE06 was 0.18 eV off on average (13% of the gap). That passed our check. Against 9 measured levels in insulators, which are less surely assigned, HSE06 gave a value for 7, and was 0.54 eV off on average (8% of the insulator's calculated gap), mostly too low. That missed our marks, but beat predicting no change between like cases. Against 36 measured valence offsets at insulators, HSE06 was 0.73 eV off on average (36% of their size), mostly too low. That missed our marks, but beat predicting no change between like cases. HSE06's isotropic hyperfine couplings were a median of 22% from 9 measured ones. That missed our marks, but beat predicting no change between like cases. This stack's HSE06 barrier for holes from Si into amorphous SiO₂, as a mean over its interfaces, is 0.90 eV (20%) under the median of 4 laboratories' measurements. This stack's HSE06 barrier for electrons from the valence edge of Si into amorphous SiO₂, as a mean over its interfaces, is 0.34 eV (8%) under the median of 2 laboratories' measurements. A 4×4 k-mesh moved r²SCAN's formation energies of seven defects by up to 0.03 eV (about 1%) in a stack on Si that is 12 Å wide, and a Si vacancy's by 0.18 eV (about 5%) in one of 11 Å. The search for forms had one round unless the method says two, and it can miss a lower one, above all in a glass. After one round, a harder search put some charge over 0.1 eV lower in r²SCAN in 18 of 70 random defects, by 0.55 eV on average (19% of those formation energies) and up to 1.3. After two, a third round did so in 8 of 50 others, by 0.47 eV on average (23% of those formation energies) and up to 1.0. A state with fewer than two unpaired electrons had our DFT code's light search for lower electronic states, and its standard one lowered none of 180 such states. In 139 defects, VASP's r²SCAN levels on the same structures differed by 0.02 eV on average (0.8% of the first layer's HSE06 gap).", "notes": ["Other charges were tried only in r²SCAN, which gave none that HSE06 took up. This cell can't show a shallow level.", "The defect may have further levels in its own layer's wider gap, since a charge whose orbital lies in the bands of Si can't be kept on it here."], "conventions": "Edges, levels and orbitals count from each functional's own valence edge of Si, where that layer comes nearest to the defect. A formation energy has the Fermi level there, and exchanges atoms with O₂ molecules. Atoms keep their numbers in the clean stack. The near atoms' places count from the defect's centre, with z across the layers. Each is at its periodic image nearest that, so a bond may cross the cell's edge. An IAO charge is an atom's charge in our DFT code's intrinsic atomic orbitals.", "the_site_in_the_clean_stack_in_HSE06": {"atoms": [{"atom": "O261", "bonds_angstrom": ["Si 1.614", "Si 1.636"], "bond_angles_degrees": [136.2], "iao_charge": -0.91}], "distances_between_its_neighbours_angstrom": [3.02]}, "band_edges_eV": {"HSE06": {"Si": {"valence": 0.0, "conduction": 1.13}, "amorphous SiO₂": {"valence": -3.56, "conduction": 3.91}}, "HISS": {"Si": {"valence": 0.0, "conduction": 1.41}, "amorphous SiO₂": {"valence": -4.06, "conduction": 4.48}}, "TASK": {"Si": {"valence": 0.0, "conduction": 1.0}, "amorphous SiO₂": {"valence": -3.33, "conduction": 5.17}}, "r²SCAN": {"Si": {"valence": 0.0, "conduction": 0.76}, "amorphous SiO₂": {"valence": -2.99, "conduction": 3.38}}, "G₀W₀ from HSE06, in the bulk crystal, on HSE06's scale, with no like correction to the defect's levels": {"known_error": "G₀W₀'s edges aren't shown to be better than the hybrids'. It has no vertex terms or vibrations, its gap of Si is 1.41 eV, or 26% over the 1.12 measured at room temperature, and a start from r²SCAN made seven crystals' gaps 6 to 15% narrower.", "Si": {"valence": -0.55, "conduction": 0.86}}}, "lowest held charges as the Fermi level rises through the gap of Si": {"HSE06": ["0"], "HISS": ["0"], "TASK": ["0"], "r²SCAN": ["0"]}, "charge_states": [{"charge": "0", "formation_energy_eV": {"HSE06": 5.6, "HISS": 6.01, "r²SCAN": 5.78}, "in_HSE06": {"net_spin_moment_mu_B": 0, "atoms": [{"atom": "Si182", "bonds_angstrom": {"O233": 1.606, "O249": 1.654, "O245": 1.654, "Si184": 2.472}, "bond_angles_degrees": [87.1, 104.9, 105.3, 106.1, 117.1, 130.6], "iao_charge": 1.37, "iao_charge_in_the_clean_stack": 1.83}, {"atom": "Si184", "bonds_angstrom": {"O255": 1.616, "O246": 1.633, "O257": 1.653, "Si182": 2.472}, "bond_angles_degrees": [103.3, 107.5, 108.0, 109.0, 112.2, 116.9], "iao_charge": 1.44, "iao_charge_in_the_clean_stack": 1.85}], "distances_across_the_defect_angstrom": {"Si182–Si184": 2.47}, "new_bonds_angstrom": {"Si182–Si184": 2.47}, "largest_move_of_a_host_atom_angstrom": {"within 5 Å": 0.62, "beyond": 0.34}, "included_correction_for_periodic_images_eV": 0.0, "near_atoms_angstrom": {"Si184": [-0.31, 0.39, -1.27], "Si182": [-0.06, -1.46, 0.36], "O255": [-0.68, 1.73, -0.45], "O249": [-1.24, -1.63, 1.49], "O246": [0.96, 0.69, -2.25], "O233": [-0.48, -2.45, -0.83], "O245": [1.3, -2.11, 1.04], "O257": [-1.51, -0.04, -2.32], "Si173": [-1.0, 3.0, 0.48], "O231": [0.25, 3.38, 1.45], "O195": [-2.26, 2.69, 1.41], "Si179": [-1.93, -3.03, -1.22], "O250": [-3.15, -2.08, -0.7], "O258": [-0.02, -1.27, 3.64], "Si189": [-1.31, -2.02, 3.07], "Si155": [1.76, 1.91, -2.95], "O248": [3.01, 2.22, -2.01]}}, "change of HSE06's formation energy in a cell of twice the area, eV": -0.01, "higher_forms_without_the_electronic_search": {"r²SCAN": [{"eV_higher": 0.04, "net_spin_moment_mu_B": 0, "new_bonds_angstrom": {"Si184–O233": 1.69}}]}}], "to_add_to_HSE06's_formation_energies_eV": {"with O from amorphous SiO₂ that is in equilibrium with the element Si": -4.29}, "charges_tried_and_not_held": {"r²SCAN": {"+2": "a hole lay in the stack's own filled states, wholly or in part"}}, "agreement_of_the_functionals": {"formation_energies_of_one_sign": "1 of 1"}, "run_times": ["r²SCAN relaxation in our DFT code, 8 runs (272 to 273 atoms): 68 to 460 s each on 16 vCPUs (AMD EPYC, Intel Xeon).", "search of the defect's forms with the learned potential PET-MAD, 2 runs (272 atoms): 394 to 660 s each on 16 vCPUs (AMD EPYC).", "r²SCAN single point with a search for lower states in our DFT code, 2 runs (272 to 273 atoms): 159 to 200 s each on 16 vCPUs (AMD EPYC).", "r²SCAN rough single points on the proposed forms in our DFT code, 4 runs (272 atoms): 72 to 424 s each on 16 vCPUs (AMD EPYC, Intel Xeon).", "relaxations with a learned potential, and not DFT, 2 runs (272 atoms): 5 to 12 s each on one shared H100.", "HSE06 relaxation in our DFT code, 3 runs (272 to 273 atoms): 340 to 601 s each on 16 vCPUs (AMD EPYC, Intel Xeon).", "HSE06 single point with a search for lower states in our DFT code (273 atoms): 35 s on one H200.", "HSE06 single point with a search for lower states in our DFT code (272 atoms): 1,095 s on 32 vCPUs (AMD EPYC).", "HISS single point with a search for lower states in our DFT code (272 atoms): 1,543 s on 32 vCPUs (Intel Xeon).", "HISS single point with a search for lower states in our DFT code (273 atoms): 85 s on one H200.", "TASK single point with a search for lower states in our DFT code, 2 runs (272 to 273 atoms): 125 to 153 s each on 16 vCPUs (AMD EPYC).", "HSE06 relaxation in our DFT code (546 atoms): 43 s on one H200.", "HSE06 relaxation in our DFT code (545 atoms): 42 s on one H100."]}